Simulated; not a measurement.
{"formula": "Pt", "space_group": "Fm-3m", "property": "the elastic constants, and the bulk, shear and Young's moduli", "method": {"name": "small strains, starting from the crystal as relaxed in r²SCAN", "program": "our DFT code", "run_in": "r²SCAN", "as_run": ["Our DFT code strained the relaxed crystal, in r²SCAN."], "in_general": "The cell is strained slightly along each independent direction, its atoms are relaxed, and the elastic constants are read from the stresses, in the ground state's own method and magnetic order. The moduli are Hill's means for a dense polycrystal at 0 K. They say how a perfect crystal gives at first, and nothing of when it yields or breaks. Our DFT code, VASP or ABINIT gives the forces and stresses, and our own scripts fit the constants to them. Outside our DFT code they also relax the atoms, and they correct VASP's stress for its cutoff."}, "notes": ["Our DFT code strained the relaxed crystal, in r²SCAN."], "structure": {"cell": {"a": 3.94}, "sites": [["Pt", "4a", 0, 0, 0]], "relaxed_in": "r²SCAN", "starting_structure": "a measured one from the Crystallography Open Database"}, "values": {"bulk_modulus_in_GPa": 272, "shear_modulus_in_GPa": 50, "Young's_modulus_in_GPa": 142}, "notes_on_the_results": {"notes": ["Elastic constants in GPa (atoms relaxed under strains of about 2%): C₁₁ = 331, C₁₂ = 243, C₄₄ = 55.0.", "A polycrystal, by Hill's mean: bulk modulus 272 GPa, shear modulus 50.3 GPa, Young's modulus 142 GPa, Poisson's ratio 0.41."]}, "run_times": {"this_calculation": ["Our DFT code, r²SCAN relaxation in a fixed cell for the elastic constants, 2 runs (1 atom, 29×29×29 k-mesh, 1 step): 14 s each on 16 vCPUs (AMD EPYC)."]}}